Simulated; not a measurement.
{"formula": "Ag4SeF3", "space_group": "I4/mmm", "property": "electric field gradients and quadrupole couplings", "method": {"name": "r²SCAN", "program": "dft", "known_error": "In our tests on 74 crystals, 83 quadrupole couplings of various elements lay typically 10% from the measured ones, and within 25% four times in five, though small ones can be far off."}, "notes": ["The gradients are for atoms at rest. Vzz is the tensor's principal value of largest size. A site's number counts its element's sites in the structure's order."], "caution": "Some of these results are doubtful; see the notes after them.", "structure": {"cell": {"a": 5.141, "c": 9.778}, "sites": [["Ag", "4c", 0, 0.5, 0], ["Ag", "4e", 0, 0, 0.2647], ["Se", "2a", 0, 0, 0], ["F", "2b", 0, 0, 0.5], ["F", "4d", 0, 0.5, 0.25]], "relaxed_in": "r²SCAN", "starting_structure": "a calculated one from the Alexandria database"}, "values": {"sites": {"Ag1": {"Vzz_1e21_V_per_m2": 2.12, "asymmetry": 0.49, "Vzz_axis": "at right angles to c (towards a neighbouring F)"}, "Ag2": {"Vzz_1e21_V_per_m2": -0.54, "asymmetry": 0.0, "Vzz_axis": "along c (towards a neighbouring F)"}, "Se": {"Vzz_1e21_V_per_m2": 6.49, "asymmetry": 0.0}, "F1": {"Vzz_1e21_V_per_m2": 5.44, "asymmetry": 0.0}, "F2": {"Vzz_1e21_V_per_m2": 2.02, "asymmetry": 0.0}}}, "ground_state": {"method": "r²SCAN", "program": "dft", "energy_above_hull_meV_per_atom": 32, "magnetic_order": "none"}, "notes_on_the_results": {"notes": ["By Löwdin's projections, Ag1's d orbitals hold 9.82 electrons, and dxy + dx²−y² − (dxz + dyz)/2 − dz² is −0.09, with z along the axis of Vzz; Ag2's d orbitals hold 9.86 electrons, and dxy + dx²−y² − (dxz + dyz)/2 − dz² is +0.12, with z along the axis of Vzz. These counts move charge from anions to cations, so they compare only between sites with like neighbours, and to about 0.03 electron. A positive imbalance makes Vzz more positive, but uneven p orbitals, which aren't counted, often outweigh it.", "At Se, F1 and F2, a coarser mesh of k-points may change the gradient by up to a quarter, or by 0.04 × 10²¹ V/m² where it is small."]}, "run_times": {"this_property": ["r²SCAN single point with electric field gradients (8 atoms, 3,456 k-points): 14 s on 16 vCPUs (AMD EPYC).", "r²SCAN single point with electric field gradients (8 atoms, 1,600 k-points): 17 s on 4 vCPUs (AMD EPYC).", "r²SCAN single point (8 atoms, 800 k-points): 14 s on 4 vCPUs (AMD EPYC).", "Together these used 5.8 vCPU-minutes."]}}